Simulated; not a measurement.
{"material": "amorphous SiO₂", "defect": "Ga in place of Si", "method": "These results are calculated by density functional theory, in the hybrid HSE06 unless a key names another functional. The film is modelled by 6 periodic cells, with no surface, which were chosen from 12 for a low energy, a wide gap and few dangling bonds. First the learned potential PET-MAD-S 1.6 quenched them from the melt at about 80 K/ps, with springs to keep hot anions from pairing. r²SCAN then aged each by keeping whichever of over 100 local disturbances lowered it, and r²SCAN+rVV10 relaxed it to zero stress. Plain r²SCAN then relaxed its atoms once more. Each site is a random Si atom of a cell. The film only relaxes about the defect, and isn't melted or annealed with it, so an impurity that was there during growth may be bonded otherwise. Our plane-wave PAW DFT code relaxed each charge at fixed volume and spin, first in r²SCAN (500 eV) from distorted starts and from the neighbouring charges' structures, and then in HSE06 (450 eV) from the best of those, at the k-point (¼, ¼, ¼), with Γ too for the band edges. Spin–orbit coupling and zero-point motion are left out. Charged cells have Kumagai and Oba's correction, and vertical levels that of Gake et al., both in our own code, with the film's dielectric constants from perturbation theory in r²SCAN, at Γ in one to three of its cells.", "known_error": "In our tests, mostly on vacancies, H and main-group guests in oxides and nitrides, a site's thermodynamic level in HSE06 moved by 0.05 eV in VASP at the same structures (root mean square), by 0.2 in a cell four times as large, and by 0.2 with 60% more starts, which moved a mean of six sites by 0.1. Most hardly moved, and a few by 1 eV or more. Those starts moved HSE06's vertical levels by 0.4 eV, and formation energies in both HSE06 and r²SCAN by 0.2, apart from two sites in Si₃N₄. Where we compared them, HSE06's gaps of such cells lay from about 1.5 eV under measured ones (SiO₂ and AlN) to about 1 over (Nb₂O₅), so whether a level near an edge is in a real film's gap isn't settled.", "check_against_measurements": "In HSE06, eleven vertical levels in amorphous oxides were 0.9 eV from measured absorption, photoemission and detrapping energies (root mean square), which misses our bar of 0.6, though an absorption also has the attraction that these leave out. The error in a change was 1.2 eV, against 2.1 for predicting none. HSE06's thermodynamic levels in two silicate glasses failed against redox potentials in melts: under 80% of pairs were in order, and changes were worse than predicting none. A melt compensates each charge and these cells don't, and the errors follow the defect's charge, by about 1 eV for each unit.", "warnings": ["Some of these results are doubtful; see the notes after them."], "definitions": "A level is the Fermi level at which two relaxed charges are equal in energy, whatever barrier lies between them. A vertical level keeps the atoms of its first charge, and has no attraction between electron and hole. Each method's edges are its own highest filled and lowest empty levels of the same cell with nothing added. They can be tail states, and they and the film's own traps can lie on the miscoordinated atoms that a fast quench leaves. U is the level at which a charge gains an electron less that at which it loses one. It is given only at sites where every carrier is on or beside the defect, and the spin on the Ga changes in both steps with no bond between anions made or broken, so its mean needn't be the difference of the mean levels. A carrier counts as spread if under about half of it lies in a sphere of 15 atoms' volume. So small a cell can't hold a shallow, hydrogen-like state. A state with no unpaired electron is spin-restricted. Each method has its own state of each charge, which is the lowest that it found, except that one with a spread carrier has to be 0.7 eV lower to count, and one with a carrier trapped elsewhere 0.5 eV. Charges that weren't tried can be lower, as the film itself can trap further carriers. A bond is any contact within 0.45 Å of the covalent radii's sum that no third atom bridges at over 80°. Formation energies have the Fermi level at the method's own valence edge, and exchange atoms with α-Ga and Si. They leave out what the glass itself gained, where undoing the defect shows a gain. If the Ga held all the change, its formal valence would be the charge plus 4. An atom's spin or share is that in its Voronoi cell.", "charges_tried": ["0", "−1", "−2"], "charges_left_out_as_too_large_for_the_cell": ["−3"], "site": "5 of 6", "place_angstrom": [7.25, 6.03, -0.09], "bonds_of_the_Si_that_was_there_in_r2scan": "O at 1.60, O at 1.61, O at 1.63, O at 1.65 Å", "the_host_cells_atoms_by_number_of_bonds_in_r2scan": {"O": {"2": 72}, "Si": {"4": 36}}, "structure_before_relaxing_made_from_the_r2scan_host": {"lattice_angstrom": [[11.877, -0.06, -0.297], [-0.068, 11.385, -0.465], [-0.317, -0.476, 11.243]], "positions_angstrom": {"O1": [5.76, 6.25, 10.24], "O2": [6.48, -0.36, 7.38], "O3": [9.84, 4.15, 0.96], "O4": [4.8, 6.81, 7.69], "O5": [5.25, 3.54, -0.12], "O6": [11.4, 9.49, 7.95], "O7": [1.22, 1.02, 10.57], "O8": [0.94, 4.47, 8.99], "O9": [3.06, 2.71, 9.34], "O10": [4.76, 6.53, 3.7], "O11": [6.75, 5.13, 1.15], "O12": [8.39, 1.08, 6.36], "O13": [3.46, 5.29, 9.33], "O14": [11.2, 0.19, 5.59], "O15": [4.84, 10.05, 8.8], "O16": [8.43, 9.53, -0.23], "O17": [0.31, 7.93, 6.27], "O18": [10.52, 5.15, 7.31], "O19": [1.69, 4.62, 3.09], "O20": [1.73, 10.85, 5.32], "O21": [11.64, 9.66, 3.37], "O22": [7.74, 4.56, 10.16], "O23": [7.79, 10.16, 4.8], "O24": [3.38, 1.71, 6.04], "O25": [1.14, 8.69, 1.66], "O26": [3.09, -0.08, 7.99], "O27": [7.16, 10.96, 9.42], "O28": [11.54, 10.78, 1.01], "O29": [11.13, 3.67, 3.34], "O30": [5.88, 9.14, 3.41], "O31": [1.48, 3.14, 5.09], "O32": [8.21, 7.13, 0.59], "O33": [2.55, 6.49, 1.58], "O34": [5.38, 1.32, 9.15], "O35": [4.0, 4.14, 4.92], "O36": [0.9, 0.68, 3.74], "O37": [10.39, 8.42, 1.27], "O38": [9.08, 2.22, 2.79], "O39": [0.43, 2.06, 1.6], "O40": [10.5, 5.2, 9.89], "O41": [5.85, 4.47, 8.34], "O42": [8.43, 3.48, 5.41], "O43": [0.14, 6.98, 8.76], "O44": [8.76, 6.06, 5.4], "O45": [2.18, 11.55, 1.0], "O46": [9.72, 10.61, 9.69], "O47": [0.37, 5.49, 5.24], "O48": [2.37, 10.06, 9.78], "O49": [11.27, 2.87, 10.47], "O50": [2.61, 6.65, 6.09], "O51": [4.87, 4.12, 2.52], "O52": [2.78, 4.05, 7.15], "O53": [8.74, 4.79, 3.16], "O54": [9.83, 7.63, 7.18], "O55": [2.08, 3.88, 0.6], "O56": [8.58, 0.67, 0.89], "O57": [3.46, 8.61, 2.96], "O58": [8.94, 10.24, 7.17], "O59": [8.21, 9.15, 2.38], "O60": [2.93, 8.65, 7.65], "O61": [7.23, 0.16, 3.11], "O62": [4.5, 8.36, 5.51], "O63": [6.49, 4.88, 4.53], "O64": [12.04, 5.45, 0.88], "O65": [10.86, 0.6, 8.24], "O66": [10.53, 2.55, 6.63], "O67": [8.22, 3.13, 7.99], "O68": [8.02, 5.79, 7.86], "O69": [1.38, 7.4, 3.87], "O70": [1.12, 1.52, 7.31], "O71": [4.06, 1.26, -0.15], "O72": [6.72, 2.42, 1.75], "Si73": [2.38, 0.64, 6.76], "Si74": [1.17, 6.89, 5.38], "Si75": [8.08, 4.83, 4.62], "Si76": [5.0, 4.93, 3.92], "Si77": [8.91, 2.57, 6.63], "Si78": [0.38, 11.02, 4.43], "Si79": [1.68, 5.13, 1.58], "Si80": [2.34, -0.01, 11.17], "Si81": [4.96, 5.73, 8.9], "Si82": [11.41, 1.22, 6.86], "Si83": [0.97, 2.71, 0.21], "Si84": [2.16, 7.78, 2.51], "Si85": [0.64, 4.23, 4.26], "Si86": [2.52, 4.12, 8.73], "Si87": [3.27, 9.99, 8.44], "Si88": [7.87, 1.35, 2.16], "Si89": [11.62, 9.34, 1.76], "Si90": [11.41, 7.98, 7.39], "Si91": [5.91, 3.77, 1.33], "Si92": [10.19, 10.55, 8.15], "Si93": [8.62, 11.03, -0.79], "Si94": [7.47, 4.44, 8.57], "Si95": [5.99, -0.18, 8.91], "Si96": [4.7, 8.15, 3.91], "Si97": [9.28, 6.15, 6.92], "Si98": [3.75, 7.59, 6.74], "Si99": [-0.37, 5.43, 8.9], "Si100": [9.73, 3.69, 2.53], "Si101": [0.83, 0.6, 2.14], "Si102": [4.27, 1.99, 10.14], "Si103": [7.87, 10.96, 6.2], "Si104": [8.8, 8.56, 1.0], "Si105": [10.65, 4.21, 11.17], "Si106": [7.23, 10.04, 3.3], "Si107": [2.95, 3.27, 5.77], "Ga108": [7.25, 6.03, -0.09]}}, "gap_in_hse06_ev": 7.45, "gap_in_r2scan_ev": 6.3, "levels": [{"charges": "0/−1", "above_valence_edge_in_hse06_ev": 1.72, "below_conduction_edge_in_hse06_ev": 5.73, "above_valence_edge_in_r2scan_ev": 1.05, "notes_on_hse06": ["Here the spin changes on the atoms beside the Ga, and hardly on the Ga itself."]}, {"charges": "−1/−2", "above_valence_edge_in_hse06_ev": 8.84, "below_conduction_edge_in_hse06_ev": -1.39, "above_valence_edge_in_r2scan_ev": 7.78, "notes_on_hse06": ["Here it lies above the conduction edge, so charge −2 is at best metastable."]}], "vertical_levels": [{"from_charge": "0", "to_charge": "−1", "above_valence_edge_in_hse06_ev": 3.45, "below_conduction_edge_in_hse06_ev": 3.99}, {"from_charge": "−1", "to_charge": "0", "above_valence_edge_in_hse06_ev": 0.62, "below_conduction_edge_in_hse06_ev": 6.83}, {"from_charge": "−2", "to_charge": "−1", "above_valence_edge_in_hse06_ev": 6.57, "below_conduction_edge_in_hse06_ev": 0.88}], "states_in_hse06": [{"charge": "0", "unpaired_electrons": 1, "carriers": "on or beside the defect", "lowest_of_the_charges_tried_at_fermi_levels": "below 1.72 eV", "formation_energy_in_r2scan_ev": 5.78, "bonds_of_the_added_Ga": "O at 1.75, O at 1.79, O at 1.83, O at 1.93 Å", "atoms_with_most_spin": [{"atom": "O11", "spin": 0.73, "from_the_added_atom_angstrom": 1.9, "bonds": "Si at 1.65, Ga at 1.93 Å"}, {"atom": "O22", "spin": 0.18, "from_the_added_atom_angstrom": 1.8, "bonds": "Si at 1.62, Ga at 1.83 Å"}], "other_minima": [{"uncorrected_energy_over_this_in_hse06_ev": 0.48, "unpaired_electrons": 1}], "unpaired_electrons_tried_in_either_method": [1], "starts": {"HSE06": 3, "r²SCAN": 9}, "largest_force_ev_per_angstrom": 0.019, "relaxed_positions_of_atoms_that_moved_over_0.15_angstrom": {"O1": [5.62, 6.47, 10.11], "O4": [4.79, 6.76, 7.54], "O11": [7.02, 4.76, 1.08], "O32": [8.17, 7.18, 1.05], "O38": [8.95, 2.3, 2.75], "O51": [5.04, 4.16, 2.5], "O56": [8.64, 0.54, 1.01], "O59": [8.43, 9.36, 2.5], "O72": [6.58, 2.15, 1.65], "Si91": [5.91, 3.56, 1.3], "Si104": [8.87, 8.59, 1.16], "Ga108": [7.25, 6.25, -0.13]}}, {"charge": "−1", "unpaired_electrons": 0, "lowest_of_the_charges_tried_at_fermi_levels": "above 1.72 eV", "formation_energy_in_r2scan_ev": 6.82, "correction_included_in_hse06_ev": 0.4, "bonds_of_the_added_Ga": "O at 1.78, O at 1.81, O at 1.83, O at 1.85 Å", "unpaired_electrons_tried_in_either_method": [0], "starts": {"HSE06": 1, "r²SCAN": 8}, "largest_force_ev_per_angstrom": 0.039, "relaxed_positions_of_atoms_that_moved_over_0.15_angstrom": {"O1": [5.69, 6.37, 10.16], "O11": [6.77, 4.98, 1.42], "O22": [7.74, 4.29, 10.16], "O32": [8.39, 7.1, 0.8], "O51": [4.77, 3.97, 2.58], "O53": [8.86, 4.89, 3.23], "O59": [8.37, 9.22, 2.46], "O67": [8.1, 3.07, 7.89], "O72": [6.58, 2.25, 1.74]}}, {"charge": "−2", "unpaired_electrons": 1, "carriers": "on or beside the defect", "formation_energy_in_r2scan_ev": 14.6, "correction_included_in_hse06_ev": 1.62, "bonds_of_the_added_Ga": "O at 1.86, O at 1.93, O at 2.01, O at 2.07 Å", "atoms_with_most_spin": [{"atom": "Ga108", "spin": 0.53}, {"atom": "O1", "spin": 0.12, "from_the_added_atom_angstrom": 2.1, "bonds": "Si at 1.56, Ga at 2.07 Å"}, {"atom": "O11", "spin": 0.11, "from_the_added_atom_angstrom": 2.0, "bonds": "Si at 1.56, Ga at 2.01 Å"}], "unpaired_electrons_tried_in_either_method": [1], "starts": {"HSE06": 1, "r²SCAN": 11}, "largest_force_ev_per_angstrom": 0.038, "relaxed_positions_of_atoms_that_moved_over_0.15_angstrom": {"O1": [5.81, 6.58, 9.93], "O4": [4.76, 6.72, 7.43], "O11": [7.21, 4.48, 1.55], "O16": [8.47, 9.46, -0.07], "O22": [7.65, 4.34, 10.27], "O23": [7.74, 10.06, 4.92], "O25": [1.24, 8.82, 1.64], "O27": [7.14, 10.86, 9.55], "O29": [11.1, 3.52, 3.3], "O30": [5.97, 9.02, 3.37], "O32": [8.48, 6.96, 0.82], "O38": [8.86, 2.31, 2.81], "O44": [8.63, 6.08, 5.57], "O47": [0.27, 5.52, 5.1], "O53": [8.99, 4.93, 3.37], "O59": [8.41, 9.07, 2.54], "O61": [7.34, 0.03, 3.22], "O68": [8.07, 5.7, 8.05], "O72": [6.43, 1.96, 1.79], "Si81": [5.0, 5.84, 8.81], "Si91": [5.99, 3.52, 1.46], "Si93": [8.63, 10.92, -0.68], "Si94": [7.39, 4.38, 8.73], "Si97": [9.23, 6.1, 7.06], "Si104": [8.9, 8.43, 1.12], "Si106": [7.33, 9.91, 3.37], "Ga108": [7.0, 5.99, 0.23]}}], "notes_on_the_results": {"warnings": ["HSE06 often shares a hole between two O in silica, as at five of our six sites of Al there, where spin resonance finds it on one."]}}